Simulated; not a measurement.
{"formula": "La4Pd3Cu", "space_group": "Pmm2", "property": "orbital make-up of the electronic states", "method": {"name": "r²SCAN, with Löwdin's projections of the states", "program": "our DFT code", "known_error": "In our tests on 61 crystals, our DFT code and VASP agreed within 0.05 eV on a centre and 1 point on a share nine times in ten, but another choice of orbitals often changes a share by 10 to 60% of itself, and typically moves a centre by 0.1 eV, or by 0.3 for an early metal's d and 0.7 for a metal's p."}, "notes": ["Our DFT code projects the states on free atoms' orbitals, made orthogonal by Löwdin's method, and our own script averages over energy, so counts and shares are approximate.", "A shell's centre is the mean energy of the middle 80% of its filled states, over all its element's atoms, and its marks are the means around their 10% and 90% points. Its count includes its share of the bonds, so a formally empty shell has one too.", "Energies are from the Fermi level, and states are counted down to −12 eV, or −17 for La 5d. A shell may have gaps between its marks, so its centre is a mean and needn't be a level. Weight in a distant band can pull a mark far out, and the centre too.", "Densities of states are of both spins, and are converged to about 5%, except beside narrow peaks and in dips. Those at the Fermi level are averaged over about 0.1 eV, so beside a steep edge they take in its tail.", "The rest of the states lies in shells that aren't named, such as most elements' outer s, or in no orbital, as between the atoms. Most metals' empty p shells aren't projected on, so their neighbours' counts and shares take in part of that weight.", "The d shell of La is wide enough to take in part of the neighbours' states, so its weight in the filled states and at the Fermi level can be too high.", "The f shell of La is empty in the free atom, so its count is mixed in from other states, and its weight in the filled states and at the Fermi level depends much on the projection."], "structure": {"cell": {"a": 3.972, "b": 4.632, "c": 11.125}, "sites": [["La", "1a", 0, 0, 0], ["La", "1b", 0, 0.5, 0.2701], ["La", "1c", 0.5, 0, 0.4998], ["La", "1d", 0.5, 0.5, 0.768], ["Pd", "1a", 0, 0, 0.7223], ["Pd", "1b", 0, 0.5, 0.5458], ["Pd", "1c", 0.5, 0, 0.2116], ["Cu", "1d", 0.5, 0.5, 0.0586]], "relaxed_in": "r²SCAN", "starting_structure": "a calculated one from the Alexandria database"}, "values": {"filled_shells": {"La 5d": {"electrons_per_atom": 2.1, "centre_eV": -2.03, "lower_mark_eV": -4.1, "upper_mark_eV": -0.2}, "La 4f": {"electrons_per_atom": 0.2, "centre_eV": -2.1, "lower_mark_eV": -3.9, "upper_mark_eV": -0.2}, "Pd 4d": {"electrons_per_atom": 9.2, "centre_eV": -3.41, "lower_mark_eV": -4.1, "upper_mark_eV": -2.6}, "Cu 3d": {"electrons_per_atom": 9.7, "centre_eV": -3.21, "lower_mark_eV": -3.8, "upper_mark_eV": -2.7}}, "states_at_the_fermi_level_per_eV_per_atom": 0.86, "mean_states_per_eV_per_atom_in_ranges_from_the_fermi_level": {"−1.5 to 0 eV": 0.45, "−0.3 to 0 eV": 0.76, "0 to 0.3 eV": 0.95, "0 to 1.5 eV": 1.22}, "shares_at_the_fermi_level_percent": {"La 5d": 66, "La 4f": 6, "Pd 4d": 5, "Cu 3d": 1, "the rest": 21}, "states_at_the_fermi_level_per_eV_per_atom_of_its_element": {"La 5d": 1.14, "La 4f": 0.11, "Pd 4d": 0.12, "Cu 3d": 0.088}}, "ground_state": {"method": "r²SCAN", "program": "our DFT code", "energy_above_hull_meV_per_atom": 9, "magnetic_order": "none"}, "notes_on_the_results": {"notes": ["Within 1.5 eV of the Fermi level the density of states, per eV and atom and averaged over about 0.1 eV, is highest (1.87) at +1.40 eV. Within 1.5 eV of the Fermi level it is lowest (0.092) at −1.25 eV."]}, "run_times": {"this_property": ["Our DFT code, r²SCAN single point with density of states (8 atoms, 288 k-points, 1,428-point k-mesh for the density of states): 61 s on 16 vCPUs (AMD EPYC)."]}}